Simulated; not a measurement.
{"formula": "RbTl(SO4)2", "space_group": "R32", "property": "large polarons", "method": {"name": "r²SCAN, by Fröhlich's model and Feynman's solution of it, from the band masses, the Born charges and the vibrations at Γ", "program": "dft", "known_error": "In our tests on six simple semiconductors and halides, the electrons' coupling lay within 20% of the value that follows from measurements in five (listed by Devreese, arXiv:cond-mat/0004497) and was half of it in CuCl (whose measured phonon we took from memory), and holes, edges of d or f bands and compounds of Pb, Bi or Po weren't tested."}, "notes": ["Spin–orbit coupling is left out. Where an edge is made of the levels of Tl, other than s levels, it can change that carrier's mass severalfold, and the other values change with the mass.", "Masses are in electron masses, at the polar phonons' energy from each band edge, and α is the Fröhlich coupling. The model leaves out short-range forces, which can trap a carrier whatever its α.", "Here k is in the reciprocal vectors of the cell that is given.", "The remaining notes are on the crystal's structure and ground state.", "A real form can lie above another if it is made at high pressure or temperature. DFT can also misrank two forms, as r²SCAN puts rutile above anatase, and hcp Co above bcc.", "The gap in r²SCAN is typically 20 to 30% too narrow, by our tests."], "caution": "Some of these results are doubtful; see the notes after them.", "values": {"electron_frohlich_coupling": null, "electron_polaron_binding_meV": null, "electron_polaron_mass_m_e": null, "hole_frohlich_coupling": null, "hole_polaron_binding_meV": null, "hole_polaron_mass_m_e": null, "mean_longitudinal_polar_phonon_meV": null}, "structure": {"cell": {"a": 4.903, "c": 25.857}, "sites": [["Rb", "3a", 0, 0, 0], ["Tl", "3b", 0, 0, 0.5], ["S", "6c", 0, 0, 0.2415], ["O", "6c", 0, 0, 0.2976], ["O", "18f", 0.0052, 0.7159, 0.2219]], "relaxed_in": "r²SCAN", "starting_structure": "a calculated one from the Materials Project"}, "ground_state": {"method": "r²SCAN", "program": "dft", "energy_above_hull_meV_per_atom": 13, "magnetic_order": "none"}, "notes_on_the_results": {"notes": ["A vibration at Γ is imaginary, at 57i cm⁻¹, so the crystal would distort. That vibration's kinetic energy is 79% O.", "ε∞ is 2.89. What follows is for the undistorted crystal, and leaves out any vibration that stays imaginary with the long wave's own field. By the others, 1/ε∞ − 1/ε₀, as a mean over directions, is 0.218. The longitudinal polar modes that screen most lie between 15 and 140 meV. One mean stands for them only roughly. Of all this, only ε∞ counts as a value.", "Electrons, at Γ: the conductivity mass is 1.5, and α uses ⟨√m⟩² = 1.5. Summed over the polar modes, α is 5.51, and with a mean phonon of 39 meV the length √(ħ/2mω) is 8.1 Å. The polaron is bound by 236 meV, and its mass is 7.6. The polaron's binding and mass are unsure, since so strongly coupled a carrier may well trap itself and hop, which a large polaron's model doesn't describe. None of these numbers for the electrons counts as a value, since the crystal would distort.", "Holes, at a point near k = (0, 0.02, 0.54): the conductivity mass is 3.2, and α uses ⟨√m⟩² = 3.3. Summed over the polar modes, α is 8.13, and with a mean phonon of 39 meV the length √(ħ/2mω) is 5.4 Å. The polaron is bound by 390 meV, and its mass is 130. The polaron's binding and mass are unsure, since so strongly coupled a carrier may well trap itself and hop, which a large polaron's model doesn't describe. None of these numbers for the holes counts as a value, since the crystal would distort.", "The remaining notes are on the crystal's structure and ground state.", "The crystal lies 13 meV per atom above another structure of this formula, one from OQMD in space group C2."]}, "run_times": {"this_property": ["r²SCAN DFPT Γ-point phonons, permittivity and Born charges with their ground state (12 atoms, 108 k-points, further k-points of its own for the field's response): 29 s on 16 vCPUs (AMD EPYC).", "r²SCAN single point with band energies, 2 runs (12 atoms, 50 k-points): 8 s (bands at 1 k-point) and 19 s (bands at 56 k-points) on 4 vCPUs (AMD EPYC).", "r²SCAN single point with band energies (12 atoms, 50 k-points, bands at 197 k-points): 11 s on 16 vCPUs (AMD EPYC).", "Together these used 12 vCPU-minutes."]}}